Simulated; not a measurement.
{"material": "amorphous Si₅₉Ge₃₂B₉ oxide", "family": "silicate glasses and oxynitrides", "design": {"base": "Si", "second": "B", "second_percent": 9, "third": "Ge", "third_percent": 32, "fourth": null, "fourth_percent": 0, "nitrogen": 0}, "nominal_atomic_percent": {"B": 3.05, "Ge": 10.83, "O": 66.16, "Si": 19.97}, "method": "One cell of this glass, which learned potentials quenched from the melt and DFT then relaxed. One cell's values scatter about the glass's. Springs kept the hot anions from pairing. So fast a quench leaves more disorder than a real glass has, and the composition may really crystallise or unmix. VASP then calculated the cells in r²SCAN+rVV10 at one k-point, without spin. A cell counts as relaxed if no force is over 0.15 eV/Å. A learned potential proposes how the ions follow a strain or a field, and directions in which it slides are pinned. That can leave one cell's modulus a fifth too high. The moduli are Voigt's averages, an upper bound. Neighbours are counted within 1.32 times the cation's usual distance to its three nearest anions, and their means are over the cations. The mean bond length averages each kind of bond's median. The formation energy is from the elements' crystals and molecules, whose runs had their own cutoff and k-meshes, with no correction. The electrons' responses are plain r²SCAN's. The spectrum is of independent electrons on a finer mesh, with the empty bands raised by HSE06's shift. Tauc's line is fitted where α is 30,000 to 200,000 per cm, and no gap is given where it ends well below the cells' lowest transitions. The index is at 633 nm, from ε∞ in a finite field, with that spectrum's dispersion.", "check_against_measurements": {"summary": "Against measurements on dense films and bulk glasses of oxides and oxynitrides, this method's mean error, and its root-mean-square error in a change, were: density 1% low and 5% (45 cases); Young's modulus 18% low and 21% (29 cases); index 1% high and 3% (34 cases); dielectric constant κ 3% low and 37% (76 cases); Tauc gap 13% low and 23% (31 cases, and 1 with no value). Over amorphous materials of all sorts, they were 1% high and 2% for 50 bond lengths, and 1% high and 13% for 53 coordination numbers. No formation energy or thermal conductivity was compared.", "properties": {"density": {"bar": "met", "least_change_taken_as_resolved": "12%"}, "Young's modulus": {"bar": "missed, with an error in a change of 21% (23% among films), against a bar of 11% and 64% for predicting no change", "least_change_taken_as_resolved": "26%"}, "refractive index": {"bar": "missed, with an error in a change of 4.1% among films, against a bar of 3.5% and 19% for predicting no change", "least_change_taken_as_resolved": "7%"}, "dielectric constant κ": {"bar": "missed, with an error in a change of 37% (45% among films), against a bar of 15% and 90% for predicting no change", "least_change_taken_as_resolved": "57%"}, "Tauc gap": {"bar": "missed, with an error in a change of 23%, against a bar of 9% and 39% for predicting no change", "least_change_taken_as_resolved": "26%"}, "mean bond length": {"bar": "missed, with an error in a change of 2.7% among films, against a bar of 2% and 22% for predicting no change", "least_change_taken_as_resolved": "4%"}, "mean coordination number": {"bar": "missed, with an error in a change of 13% (15% among films), against a bar of 10% and 69% for predicting no change", "least_change_taken_as_resolved": "17%"}}}, "atoms_in_the_cell": {"B": 2, "Ge": 11, "O": 65, "Si": 20}, "density_g_per_cm3": 2.646, "youngs_modulus_gpa": 48.074, "mean_coordination": 3.97, "mean_bond_length_angstrom": 1.654, "formation_energy_ev_per_atom": -2.492, "static_dielectric_constant": 4.286, "refractive_index": 1.501, "tauc_gap_ev": 6.224, "bulk_modulus_gpa": 30.207, "shear_modulus_gpa": 19.467, "electronic_dielectric_constant": 2.225, "hse06_gap_between_levels_at_gamma_ev": 4.655, "failures": [], "structure_from_the_learned_potential": {"cubic_cell_side_angstrom": 11.503, "positions_angstrom": {"B": [[3.601, 6.44, 8.282], [9.016, 2.593, 3.318]], "Ge": [[5.257, 9.258, 10.728], [3.184, 1.914, 6.726], [9.006, 8.72, 4.227], [2.497, 4.206, 11.367], [6.396, 5.686, 3.954], [9.576, 8.883, 8.852], [7.565, 4.245, 1.581], [1.966, 9.374, 0.935], [11.101, 4.279, 10.824], [3.611, 6.851, 11.141], [3.37, 10.772, 5.653]], "O": [[9.637, 3.665, 3.866], [0.819, 4.902, 8.292], [3.381, 5.189, 7.78], [8.824, 5.481, 1.639], [0.908, 9.706, 11.02], [2.464, 7.712, 0.56], [8.499, 0.191, 6.082], [1.974, 2.874, 7.447], [4.32, 7.344, 7.553], [9.895, 9.416, 10.48], [1.075, 5.182, 11.053], [5.305, 9.05, 5.939], [8.631, 2.356, 10.301], [0.543, 8.915, 5.223], [4.387, 1.359, 7.9], [3.944, 2.981, 5.586], [3.946, 9.863, 0.533], [6.923, 0.518, 8.176], [9.298, 1.39, 3.861], [10.916, 3.626, 0.942], [7.322, 8.789, 4.506], [5.264, 9.316, 2.991], [0.205, 1.522, 2.142], [0.728, 3.784, 3.284], [9.359, 7.871, 2.748], [4.78, 0.101, 5.003], [10.707, 5.895, 3.644], [9.651, 8.009, 5.681], [2.834, 9.729, 4.393], [6.953, 3.939, 0.002], [6.171, 4.914, 2.408], [6.3, 10.057, 0.426], [3.052, 6.798, 9.482], [6.192, 2.756, 9.273], [5.257, 9.43, 8.97], [5.092, 0.258, 2.272], [10.684, 0.421, 10.536], [9.978, 5.503, 10.366], [2.771, 3.535, 9.786], [8.093, 6.063, 4.122], [5.346, 7.044, 4.186], [9.565, 1.027, 8.289], [2.309, 0.606, 6.002], [5.227, 7.555, 11.072], [0.551, 10.974, 3.69], [10.975, 8.866, 7.782], [0.341, 6.746, 6.555], [2.08, 3.067, 1.103], [3.414, 9.968, 7.221], [1.918, 11.098, 1.483], [5.835, 2.247, 3.969], [8.736, 7.342, 8.96], [1.309, 8.739, 2.528], [8.475, 10.025, 8.147], [7.116, 11.469, 3.84], [9.859, 5.344, 7.661], [11.408, 4.336, 5.754], [3.815, 5.249, 0.296], [5.982, 4.612, 5.226], [6.361, 2.494, 6.595], [7.825, 4.757, 9.161], [9.494, 10.355, 4.046], [8.13, 2.733, 2.284], [10.797, 10.703, 1.285], [11.067, 2.886, 9.727]], "Si": [[5.531, 3.086, 5.333], [0.629, 3.025, 1.854], [5.164, 10.262, 1.664], [1.277, 9.545, 3.931], [8.398, 0.066, 7.676], [11.354, 5.3, 7.056], [0.472, 11.457, 2.15], [4.63, 8.926, 7.463], [9.094, 5.756, 9.027], [9.266, 6.265, 2.99], [11.137, 8.168, 6.31], [7.434, 3.442, 10.049], [2.253, 4.151, 8.374], [8.587, 0.104, 4.482], [5.95, 1.79, 7.996], [5.667, 0.651, 3.758], [9.998, 1.647, 9.73], [5.76, 8.59, 4.406], [11.041, 4.399, 4.184], [10.957, 10.437, 11.183]]}}, "structure_relaxed_by_dft": {"cubic_cell_side_angstrom": 11.498, "positions_angstrom": {"B": [[3.596, 6.426, 8.269], [9.013, 2.593, 3.309]], "Ge": [[5.255, 9.251, 10.729], [3.176, 1.911, 6.71], [9.003, 8.714, 4.228], [2.508, 4.19, 11.361], [6.391, 5.697, 3.953], [9.571, 8.873, 8.852], [7.56, 4.25, 1.577], [1.969, 9.372, 0.938], [11.104, 4.284, 10.812], [3.607, 6.842, 11.133], [3.379, 10.765, 5.651]], "O": [[9.635, 3.67, 3.852], [0.812, 4.893, 8.294], [3.376, 5.173, 7.763], [8.827, 5.481, 1.627], [0.915, 9.716, 11.016], [2.451, 7.707, 0.543], [8.493, 0.194, 6.078], [1.962, 2.864, 7.437], [4.305, 7.344, 7.546], [9.892, 9.42, 10.476], [1.09, 5.18, 11.044], [5.3, 9.064, 5.944], [8.635, 2.37, 10.307], [0.559, 8.918, 5.238], [4.377, 1.354, 7.887], [3.942, 2.991, 5.581], [3.937, 9.85, 0.551], [6.911, 0.504, 8.171], [9.294, 1.392, 3.857], [10.911, 3.627, 0.935], [7.323, 8.778, 4.532], [5.272, 9.325, 2.998], [0.192, 1.522, 2.153], [0.731, 3.791, 3.274], [9.353, 7.88, 2.737], [4.788, 0.112, 5.011], [10.703, 5.901, 3.643], [9.657, 8.006, 5.681], [2.847, 9.719, 4.386], [6.942, 3.946, 11.498], [6.165, 4.922, 2.404], [6.297, 10.055, 0.433], [3.048, 6.77, 9.477], [6.185, 2.742, 9.274], [5.255, 9.428, 8.967], [5.08, 0.27, 2.276], [10.685, 0.43, 10.545], [9.974, 5.502, 10.354], [2.773, 3.522, 9.775], [8.093, 6.07, 4.11], [5.335, 7.051, 4.182], [9.551, 1.018, 8.299], [2.304, 0.604, 5.975], [5.228, 7.544, 11.063], [0.559, 10.971, 3.702], [10.977, 8.853, 7.792], [0.348, 6.739, 6.553], [2.076, 3.045, 1.094], [3.402, 9.966, 7.227], [1.917, 11.099, 1.496], [5.848, 2.255, 3.973], [8.718, 7.34, 8.961], [1.308, 8.734, 2.532], [8.475, 10.012, 8.134], [7.117, 11.461, 3.833], [9.853, 5.349, 7.655], [11.398, 4.334, 5.75], [3.822, 5.239, 0.305], [6.0, 4.618, 5.23], [6.356, 2.494, 6.597], [7.819, 4.746, 9.15], [9.498, 10.35, 4.046], [8.124, 2.735, 2.274], [10.791, 10.693, 1.294], [11.072, 2.886, 9.716]], "Si": [[5.535, 3.095, 5.334], [0.627, 3.019, 1.851], [5.164, 10.268, 1.67], [1.284, 9.537, 3.938], [8.39, 0.061, 7.672], [11.348, 5.295, 7.054], [0.466, 11.454, 2.162], [4.623, 8.924, 7.467], [9.079, 5.754, 9.019], [9.266, 6.271, 2.976], [11.143, 8.164, 6.315], [7.424, 3.438, 10.046], [2.248, 4.141, 8.366], [8.589, 0.105, 4.479], [5.942, 1.78, 7.994], [5.671, 0.659, 3.76], [9.996, 1.65, 9.733], [5.758, 8.595, 4.414], [11.039, 4.403, 4.178], [10.954, 10.439, 11.183]]}}, "run_times": ["melt and quench on the learned potential PET-MAD-S 1.6 (with VASP's single points, to correct its pressure), 6 runs (98 to 103 atoms): 6,222 to 13,692 s each on 4 vCPUs (AMD EPYC).", "r²SCAN+rVV10 relaxation in VASP, 6 runs (98 to 103 atoms): 489 to 1,273 s each on 16 vCPUs (AMD EPYC, Intel Xeon).", "r²SCAN response to a field in VASP, 4 runs (98 to 103 atoms): 2,041 to 2,635 s each on 16 vCPUs (AMD EPYC).", "r²SCAN+rVV10 force constants in VASP, 4 runs (98 to 103 atoms): 999 to 2,065 s each on 16 vCPUs (AMD EPYC).", "r²SCAN+rVV10 elastic constants in VASP, 6 runs (98 to 103 atoms): 1,487 to 3,022 s each on 16 vCPUs (AMD EPYC, Intel Xeon).", "HSE06 levels in VASP, 4 runs (98 to 103 atoms): 219 to 275 s each on 16 vCPUs (AMD EPYC).", "r²SCAN optical spectrum in VASP, 4 runs (98 to 103 atoms): 737 to 1,140 s each on 16 vCPUs (AMD EPYC).", "r²SCAN response to a field in VASP (again, by damped steps, as the Born charges had missed their sum rule) (100 atoms): 3,167 s on 16 vCPUs (AMD EPYC)."]}